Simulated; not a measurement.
{"film": "amorphous Hf₂Si₂O₅N₂", "guest": "V", "method": "Plane-wave PAW DFT in our DFT code, at Γ, in fixed periodic cells with one added atom of the guest. Many starts were proposed by a learned potential, and r²SCAN found every structure here, with a cutoff of 330 eV, coarse grids and a held total spin. Energies are single points at those structures, with a free spin and the program's search for lower electronic states, in r²SCAN, r²SCAN+rVV10 and PBEsol at 570 eV, and in HSE06 and DD-PBE0 at 510 eV. (The cutoffs are smooth, and the program's warnings quote their upper ends, 10% higher.) Another method may prefer another site, spin or path than r²SCAN's. DD-PBE0 is PBE0 with 1/ε∞ of exact exchange, here 0.27. A full shell with a wide gap was tested for a magnetic state only in r²SCAN. There is no spin–orbit coupling, and no thermal or zero-point term. A cell's highest filled and lowest empty Kohn–Sham levels are given where they lie at the guest, shifted for its images, which can put them outside the gap.", "cells": "The film is modelled by 6 periodic cells, with no surface, which were chosen from 12 for a low energy, a wide gap and few dangling bonds. First the learned potential PET-MAD-S 1.6 quenched them from the melt at a median rate of about 70 K/ps, with springs to keep hot anions from pairing. r²SCAN, in an earlier build of our DFT code, then aged each by keeping whichever of over 100 local disturbances lowered it, and r²SCAN+rVV10 relaxed it to zero stress. This record uses 2 of them.", "check_against_measurements": "We found no measured energy of solution or charge level to check these against. Ten ions' bonds in silica, two silicate glasses and As₂Se₃ were a mean of 3.7% from those in X-ray absorption, and mostly too long, which missed our mark of 3%. The measured ions have compensating charges nearby, which these lack, and six are in a glass of another composition.", "known_errors": "Cells scatter by a median 0.14 eV, and in 10 trials another seed's first search moved the stablest energy by a mean of 0.15 eV (each about 6% of a typical one), and at worst by 0.65 eV. In cells four times as large, 9 energies at charge +1 moved by a mean of 0.02 eV (about 1%), 16 at +2 by 0.10 eV (2%), and 10 at higher charges by 0.25 eV (5%), and at worst by 0.53 eV. About a tenth of charged sites have a potential that is centred away from the guest, and can be further off. VASP's r²SCAN, at the same structures, differed from 21 energies of solution by a mean of 0.04 eV (1.5%). A search twice as hard found a site over 0.1 eV lower for 16 of 81 charges, and ended that much higher for 3. Real films have rarer and deeper sites, and other defects, than a few small cells do, and their density may differ.", "film_alone": {"atoms_in_a_cell": {"Hf": 20, "N": 20, "O": 50, "Si": 20}, "density_g_per_cm3": 6.31, "r²SCAN_permittivity_at_Γ_as_a_median_of_three_cells": {"static": 11.9, "optical": 3.76}, "gap_at_Γ_eV": {"r²SCAN": 3.48, "r²SCAN+rVV10": 3.44, "PBEsol": 3.03, "HSE06": 4.38, "DD-PBE0": 5.3}}, "definitions": "An energy of solution is that of moving one atom from its own crystal (bcc V, relaxed in each semilocal method on a dense mesh), or from the vacuum, to the lowest site found in a cell. Any electrons go to or from the middle of that method's gap. A real contact sets another Fermi level, and each eV higher adds the charge × 1 eV, so a negative energy needn't mean that the metal dissolves. A charge is the whole cell's, and needn't be the guest's oxidation state. Its images are corrected by Kumagai and Oba's scheme. Charges from 0 to +5 were tried. A learned potential relaxed over 100 starts in a cell, in its voids and its bonds, and at each charge r²SCAN relaxed the lowest few and some others. In cell 1 r²SCAN also started from low sites found there for Cr. The guest replaces no atom, so a slow reaction with the film could end lower. A charge has values only if r²SCAN leaves no loose electron, hole or spin in the film in at least half of the cells, though the film's own bonds may take up or give a pair of electrons. A level under 0 or over the gap lies in a band. Two of the film's atoms count as bonded up to 0.33 Å over their covalent radii's sum, unless both are Si, Ge, B or P and they share two or more N, O or C neighbours. A bond is listed as broken or made only if their distance also changes by over 0.5 Å, and a metal's contacts with metals, Si or Ge aren't listed.", "stablest_charge_at_mid-gap": {"r²SCAN": "+2", "r²SCAN+rVV10": "+2", "HSE06": "+2", "DD-PBE0": "+2"}, "its_mean_energy_of_solution_eV": {"from_its_crystal": {"r²SCAN": -0.58, "r²SCAN+rVV10": -0.75}, "from_the_free_atom": {"r²SCAN": -5.23, "r²SCAN+rVV10": -5.66, "PBEsol": -5.69, "HSE06": -5.13, "DD-PBE0": -5.22}}, "references'_moments_μB": {"the_free_atom": 5.0}, "mean_charge_levels_over_the_valence_edge_eV": {"r²SCAN": {"+5/+4": 0.09, "+4/+3": 0.35, "+2/0": 2.54}, "r²SCAN+rVV10": {"+5/+4": 0.08, "+4/+3": 0.34, "+3/+2": 1.29, "+2/0": 2.52}, "PBEsol": {"+5/+4": 0.34, "+4/+3": 0.62, "+3/+2": 1.3, "+2/0": 2.31}, "HSE06": {"+5/+4": 0.36, "+4/+3": 0.64, "+3/+2": 1.78, "+2/0": 3.18}, "DD-PBE0": {"+5/+4": 0.76, "+4/+3": 1.05, "+3/+2": 2.24, "+2/0": 3.66}}, "methods_agree_on": {"the_stablest_charge": true, "the_sign_from_its_crystal": false, "the_sign_from_the_free_atom": true}, "by_charge": {"0": {"mean_from_its_crystal_eV": {"r²SCAN": 1.03, "r²SCAN+rVV10": 0.86, "PBEsol": 1.89}, "mean_from_the_free_atom_eV": {"r²SCAN": -3.62, "r²SCAN+rVV10": -4.05, "PBEsol": -4.09, "HSE06": -3.16, "DD-PBE0": -3.19}, "r²SCAN_lowest_sites": {"cell 1": {"film's_bonds_changed": {"broken": {"Hf–O": 4, "Hf–N": 2, "Si–O": 1}, "made": {"Hf–N": 2, "Hf–O": 5}}, "guest's_Bader_charge_e": 1.49, "cell's_moment_μB": 3.0, "guest's_Hirshfeld_moment_μB": 2.61, "highest_filled_level": {"over_the_film's_valence_edge_eV": 1.58, "share_on_the_guest": 0.75}}, "cell 2": {"film's_bonds_changed": "none", "guest's_Bader_charge_e": 1.51, "cell's_moment_μB": 3.0, "guest's_Hirshfeld_moment_μB": 2.45}}}, "+1": {"mean_from_its_crystal_eV": {"r²SCAN": 0.33, "r²SCAN+rVV10": 0.18, "PBEsol": 1.13}, "mean_from_the_free_atom_eV": {"r²SCAN": -4.32, "r²SCAN+rVV10": -4.73, "PBEsol": -4.84, "HSE06": -4.02, "DD-PBE0": -4.06}, "r²SCAN_lowest_sites": {"cell 1": {"charge_correction_in_that_eV": 0.17, "film's_bonds_changed": "none", "neighbours_Å": "O 2.09, O 2.15, N 2.21, O 2.27, O 2.73", "guest's_Bader_charge_e": 1.14, "cell's_moment_μB": 4.0, "guest's_Hirshfeld_moment_μB": 3.07, "highest_filled_level": {"over_the_film's_valence_edge_eV": 2.12, "share_on_the_guest": 0.82}}, "cell 2": {"film's_bonds_changed": {"broken": {"Hf–O": 1, "Si–O": 1}, "made": {"Si–O": 1}}, "guest's_Bader_charge_e": 1.56, "cell's_moment_μB": 2.0, "guest's_Hirshfeld_moment_μB": 2.42}}}, "+2": {"mean_from_its_crystal_eV": {"r²SCAN": -0.58, "r²SCAN+rVV10": -0.75}, "mean_from_the_free_atom_eV": {"r²SCAN": -5.23, "r²SCAN+rVV10": -5.66, "PBEsol": -5.69, "HSE06": -5.13, "DD-PBE0": -5.22}, "r²SCAN_lowest_sites": {"cell 1": {"charge_correction_in_that_eV": 0.36, "film's_bonds_changed": {"broken": {"Hf–O": 5, "Hf–N": 1}, "made": {"Hf–O": 5, "Hf–N": 1}}, "neighbours_Å": "O 2.09, O 2.20, N 2.21, N 2.27, O 2.38, O 2.74", "cell's_moment_μB": 3.0, "guest's_Hirshfeld_moment_μB": 2.62, "highest_filled_level": {"over_the_film's_valence_edge_eV": 1.43, "share_on_the_guest": 0.81}}, "cell 2": {"charge_correction_in_that_eV": 0.46, "film's_bonds_changed": {"broken": {"Hf–O": 1, "Si–O": 1}, "made": {"Si–O": 1}}, "guest's_Bader_charge_e": 1.57, "cell's_moment_μB": 3.0, "guest's_Hirshfeld_moment_μB": 2.4, "highest_filled_level": {"over_the_film's_valence_edge_eV": 1.35, "share_on_the_guest": 0.81}}}}}, "doubts": ["Some of these results are doubtful; see the notes after them."], "notes_on_the_results": {"doubts": ["At charge 0 in cell 2, in r²SCAN, r²SCAN+rVV10, PBEsol, HSE06 and DD-PBE0, an electron lies in the film, away from the guest.", "At charge +1 in cell 2, in r²SCAN, r²SCAN+rVV10, PBEsol, HSE06 and DD-PBE0, an electron lies in the film, away from the guest.", "At charge +1 in cell 2, the state in r²SCAN, r²SCAN+rVV10, PBEsol, HSE06 and DD-PBE0 has a moment of about 2 μB, but the structure was found with 4."]}, "run_times": ["the guest's starting places, by geometry alone, 2 runs: 12 to 13 s each on 4 vCPUs (AMD EPYC 9755).", "relaxations with a learned potential, and not DFT, 24 runs (111 atoms): 5 to 36 s each on one shared H100.", "relaxations at each charge, in r²SCAN at the searches' cutoff, in our DFT code, 2 runs (111 atoms): 222 to 379 s each on one H100.", "relaxations at each charge, in r²SCAN at the searches' cutoff, in our DFT code, 6 runs (111 atoms): 130 to 610 s each on 4 vCPUs (AMD EPYC 9755).", "single points in r²SCAN, then r²SCAN+rVV10, then PBEsol, with the search for lower states, in our DFT code, 14 runs (110 to 111 atoms): 100 to 614 s each on 8 vCPUs (AMD EPYC, AMD EPYC 9755).", "single points in HSE06, then DD-PBE0, with the search for lower states, in our DFT code, 2 runs (110 atoms): 17 to 23 s each on one H200.", "relaxations of the film with the guest taken out, in r²SCAN at the searches' cutoff, in our DFT code, 2 runs (110 atoms): 1,129 to 1,391 s each on 4 vCPUs (AMD EPYC 9755).", "single points in r²SCAN, with the search for lower states, in our DFT code, 2 runs (110 atoms): 406 to 700 s each on 8 vCPUs (AMD EPYC 9755).", "single points in HSE06, then DD-PBE0, with the search for lower states, in our DFT code, 12 runs (111 atoms): 18 to 61 s each on one H100.", "the free atom in r²SCAN, in our DFT code (1 atoms): 92 s on 8 vCPUs (AMD EPYC).", "the free atom in r²SCAN+rVV10, in our DFT code (1 atoms): 97 s on 8 vCPUs (AMD EPYC).", "the free atom in PBEsol, in our DFT code (1 atoms): 85 s on 8 vCPUs (AMD EPYC).", "the free atom in HSE06, in our DFT code (1 atoms): 114 s on 8 vCPUs (AMD EPYC).", "the free atom in DD-PBE0, in our DFT code (1 atoms): 176 s on 8 vCPUs (AMD EPYC 9755).", "the guest's own crystal, relaxed in r²SCAN, in our DFT code (1 atoms): 15 s on 8 vCPUs (AMD EPYC).", "the guest's own crystal, relaxed in r²SCAN+rVV10, in our DFT code (1 atoms): 14 s on 8 vCPUs (AMD EPYC).", "the guest's own crystal, relaxed in PBEsol, in our DFT code (1 atoms): 9 s on 8 vCPUs (AMD EPYC)."]}